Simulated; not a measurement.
{"formula": "Sr2PbF6", "space_group": "Immm", "property": "phonon spectrum", "method": {"name": "harmonic phonons by finite displacements in r²SCAN", "program": "The DFT code for the forces and phonopy 4.13 for the interpolation, with our own scripts for the force constants and sums", "known_error": "In our tests of r²SCAN on insulators without moments, the highest optical frequency at Γ, without any longitudinal shift, was typically 1.3% from the measured one (91 crystals) and the entropy at 298 K 1.2% (62), with nine in ten within about 6 and 4%, but one soft polar mode was 30% too low."}, "notes": ["The force constants are from frozen waves at 12 distinct wavevectors, on a superlattice that is at least 14 Å across.", "The LO–TO splitting is from Born charges and ε∞ found by perturbation theory with r²SCAN.", "The optical frequencies at Γ are without the shift of the longitudinal modes.", "The sums over the modes are given whether or not the crystal survives to each temperature, and leave out anharmonicity and thermal expansion.", "An instability between the calculated wavevectors could be missed, as could a weak one to a uniform strain.", "The Debye temperature is that of a Debye spectrum with the same mean frequency, and can lie far from the usual one, which rests on the sound waves.", "The dispersion's lines are in the reciprocal axes of the conventional cell, and run from Γ up to the wave that doubles the primitive cell. At ζ = 0 the longitudinal modes have their shift for that direction.", "Wavevectors q are in the reciprocal axes of the conventional cell.", "The vibrations are calculated without spin–orbit coupling, which can shift them with such heavy atoms.", "The remaining notes are on the crystal's structure and ground state.", "Without spin–orbit coupling, the gap in r²SCAN of a halide of Tl or Pb is typically about 10% too narrow.", "With spin–orbit coupling a gap in r²SCAN is usually too narrow, so it needn't be nearer the real one than the gap without."], "values": {"has_imaginary_modes": false, "highest_frequency_cm-1": 370, "optical_frequencies_at_gamma_cm-1": [69, 111, 112, 115, 144, 155, 155, 167, 168, 181, 185, 207, 212, 212, 215, 232, 251, 266, 275, 277, 277, 287, 327, 332], "highest_longitudinal_frequency_at_gamma_cm-1": 370, "frequencies_at_zone_boundary_cm-1": {"q = (0, 0, 1)": [46, 58, 68, 74, 82, 105, 124, 129, 146, 153, 155, 181, 182, 190, 208, 229, 237, 246, 249, 253, 264, 267, 277, 282, 338, 347, 357], "q = (0, 1/2, 1/2)": [50, 61, 72, 80, 85, 86, 121, 127, 134, 148, 185, 205, 207, 216, 222, 224, 235, 243, 246, 248, 266, 269, 273, 274, 309, 343, 353], "q = (1/2, 1/2, 0)": [60, 67, 80, 116, 122, 129, 142, 149, 151, 165, 170, 182, 187, 188, 193, 209, 240, 241, 241, 250, 251, 257, 270, 288, 309, 326, 332], "q = (1/2, 0, 1/2)": [68, 68, 92, 104, 114, 120, 140, 146, 147, 172, 175, 181, 184, 190, 190, 191, 200, 229, 229, 243, 262, 267, 271, 285, 335, 338, 348]}, "dispersion_cm-1": {"(ζ, 0, 0)": {"ζ = 0": [0, 0, 0, 78, 111, 112, 115, 144, 155, 167, 168, 181, 185, 207, 208, 212, 212, 215, 251, 266, 275, 277, 277, 287, 327, 332, 367], "ζ = 1/2": [66, 68, 91, 107, 113, 121, 140, 145, 154, 169, 171, 181, 182, 187, 188, 191, 205, 227, 236, 242, 255, 272, 273, 282, 330, 342, 348], "ζ = 1": [46, 58, 68, 74, 82, 105, 124, 129, 146, 153, 155, 181, 182, 190, 208, 229, 237, 246, 249, 253, 264, 267, 277, 282, 338, 347, 357]}, "(0, ζ, 0)": {"ζ = 0": [0, 0, 0, 69, 111, 112, 121, 155, 155, 167, 168, 173, 181, 185, 207, 212, 212, 232, 251, 266, 275, 277, 277, 287, 327, 332, 369], "ζ = 1/2": [50, 58, 73, 79, 82, 87, 125, 127, 135, 158, 173, 207, 208, 215, 221, 222, 237, 240, 244, 253, 266, 267, 273, 274, 323, 324, 360], "ζ = 1": [46, 58, 68, 74, 82, 105, 124, 129, 146, 153, 155, 181, 182, 190, 208, 229, 237, 246, 249, 253, 264, 267, 277, 282, 338, 347, 357]}, "(0, 0, ζ)": {"ζ = 0": [0, 0, 0, 69, 112, 115, 123, 144, 155, 155, 167, 168, 181, 207, 212, 212, 215, 232, 244, 266, 275, 277, 277, 287, 327, 332, 370], "ζ = 1/2": [31, 31, 58, 68, 100, 109, 114, 142, 154, 155, 157, 176, 188, 190, 207, 227, 230, 233, 240, 267, 269, 272, 276, 285, 329, 341, 365], "ζ = 1": [46, 58, 68, 74, 82, 105, 124, 129, 146, 153, 155, 181, 182, 190, 208, 229, 237, 246, 249, 253, 264, 267, 277, 282, 338, 347, 357]}}, "density_of_states": {"bin_width_cm-1": 20, "percent_of_modes": [0, 1, 3, 7, 5, 6, 5, 9, 9, 9, 7, 7, 8, 12, 2, 1, 6, 4, 0]}, "mean_frequency_cm-1": 196, "mean_frequency_by_element_cm-1": {"Sr": 145, "Pb": 82, "F": 232}, "debye_temperature_of_the_mean_frequency_K": 376, "widest_gap_cm-1": 21, "branch_groups": [{"branches": 24, "range_cm-1": [0, 288], "kinetic_energy_percent": {"F": 63, "Sr": 24, "Pb": 12}}, {"branches": 3, "range_cm-1": [309, 370], "kinetic_energy_percent": {"F": 92}}], "zero_point_energy_meV_per_atom": 36.4, "vibrational_free_energy_meV_per_atom": {"50 K": 36, "100 K": 33, "200 K": 17, "298 K": -10, "600 K": -133, "1000 K": -355}, "vibrational_entropy_J_per_K_mol_atoms": {"50 K": 2.7, "100 K": 9.2, "200 K": 21.4, "298 K": 30.2, "600 K": 46.8, "1000 K": 59.4}, "isochoric_heat_capacity_J_per_K_mol_atoms": {"50 K": 5.5, "100 K": 13.7, "200 K": 20.8, "298 K": 22.9, "600 K": 24.4, "1000 K": 24.8}, "isochoric_specific_heat_at_298_K_J_per_g_K": 0.416, "mean_on_site_force_constant_N_per_m": {"Sr": 127, "Pb": 105, "F": 65}, "rms_displacement_along_one_axis_at_298_K_Å": {"Sr": 0.085, "Pb": 0.091, "F": 0.109}, "rms_displacement_along_one_axis_at_0_K_Å": {"Sr": 0.04, "Pb": 0.034, "F": 0.066}, "rms_displacement_by_axis_at_298_K_Å": {"Sr": {"a": 0.085, "b": 0.085, "c": 0.086}, "Pb": {"a": 0.091, "b": 0.091, "c": 0.091}, "F": {"a": 0.109, "b": 0.108, "c": 0.108}}}, "structure": {"cell": {"a": 4.126, "b": 5.838, "c": 12.368}, "sites": [["Sr", "4i", 0, 0, 0.3326], ["Pb", "2a", 0, 0, 0], ["F", "4h", 0, 0.2438, 0.5], ["F", "8l", 0, 0.2532, 0.1688]], "relaxed_in": "r²SCAN", "starting_structure": "a calculated one from the Alexandria database"}, "ground_state": {"method": "r²SCAN", "program": "dft", "energy_above_hull_meV_per_atom": 0, "magnetic_order": "none"}, "notes_on_the_results": {"notes": ["The zone's boundary is listed only where a wave doubles the cell. The softest mode there has 93% of its kinetic energy on Pb, and moves the atoms mostly along a. Pb moves furthest."]}, "run_times": {"this_property": ["r²SCAN single point, 44 runs: from 9 s (9 atoms, 96 k-points) to 55 s (18 atoms, 48 k-points) on 4 vCPUs (Intel Xeon), summing to 24 min.", "r²SCAN single point, 49 runs (36 atoms, 24 k-points): 13 to 47 s each on 16 vCPUs (Intel Xeon), summing to 20 min.", "r²SCAN DFPT permittivity and Born charges with their ground state (9 atoms, 64 k-points, further k-points of its own for the field's response): 26 s on 4 vCPUs (Intel Xeon).", "phonopy, phonon spectrum and thermal properties from given force constants (9 atoms): 5 s on 4 vCPUs (AMD EPYC).", "phonopy, phonon density of states from given force constants (9 atoms): 3 s on 4 vCPUs (AMD EPYC).", "phonopy, phonon dispersion from given force constants (9 atoms): 3 s on 4 vCPUs (AMD EPYC).", "Together these used 6.9 vCPU-hours."]}}